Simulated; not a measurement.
{"formula": "K3Lu(BO3)2", "space_group": "Pnnm", "property": "Bader charges", "method": {"name": "r²SCAN, with Bader's analysis of the density", "program": "our DFT code", "known_error": "In our tests on over 100 crystals, our DFT code's and VASP's mean charges of an element differed by 0.01 e in the median, and by about 0.3 e at most, in perchlorates, where our DFT code's match a calculation with all the electrons."}, "notes": ["A Bader charge is not an oxidation state: in a salt it's usually smaller, and in an alloy it also counts how the atoms share the space.", "Our own script averages the atoms' charges, and gives any maximum of the density on a bond between two like atoms of a non-metal or metalloid to those atoms.", "The remaining notes are on the crystal's structure and ground state.", "The gap in r²SCAN is typically 20 to 30% too narrow, by our tests."], "structure": {"cell": {"a": 6.749, "b": 9.26, "c": 5.483}, "sites": [["K", "2a", 0, 0, 0], ["K", "4g", 0.2273, 0.3326, 0], ["Lu", "2d", 0, 0.5, 0.5], ["B", "4g", 0.2347, 0.6666, 0], ["O", "4g", 0.3095, 0.8057, 0], ["O", "8h", 0.1962, 0.597, 0.2183]], "relaxed_in": "r²SCAN", "starting_structure": "a calculated one from the Alexandria database"}, "values": {"mean_charges_e": {"K": 0.84, "Lu": 2.26, "B": 2.39, "O": -1.6}, "mean_basin_volumes_Å3": {"K": 18.9, "Lu": 11.8, "B": 1.8, "O": 16.5}}, "ground_state": {"method": "r²SCAN", "program": "our DFT code", "energy_above_hull_meV_per_atom": 0, "magnetic_order": "none"}, "run_times": {"this_property": ["Our DFT code, r²SCAN single point with Bader charges (24 atoms, 120 k-points): 14 s on 16 vCPUs (Intel Xeon)."]}}